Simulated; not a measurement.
{"formula": "NaDySe2", "space_group": "R-3m", "property": "point defect", "of": {"defect": "Dy on Na's site"}, "method": {"name": "HSE06 supercell at one k-point, with the atoms held where r²SCAN+rVV10 left them after a search in PBEsol, and corrected for its size, with the 4f electrons of Dy held in the core, as many as Dy³⁺ has", "program": "VASP 6.6.1, with our DFT code for the band gap and the permittivities, and pydefect 0.10.1 for the correction", "known_error": "This sort of defect wasn't checked systematically, but donors' levels deeper than 0.1 eV were 0.3 eV from measured ones on average, and anion vacancies' 0.5 eV; any level at which the 4f shell of Dy gains or loses an electron is missing, and so is any charge that needs one."}, "notes": ["Charges from +2 to 0 were calculated, in a supercell of 48 atoms whose images lie 11.0 Å apart. There, at one mean-value k-point, away from Γ, VASP relaxed nine defect structures with PBEsol, and then, with r²SCAN+rVV10, the best at each charge that the defect held. A relaxation stops, often at its first step in the second functional, once it is predicted to gain under 4 meV more in the first or 8 meV in the second, and that gain is counted. One that runs out of steps may have up to 50 meV left. The size correction (after Kumagai and Oba) uses a static permittivity of 8.8 to 15.2 by axis.", "Only the nearest neighbours are listed, so longer bonds may be left out.", "The remaining notes are on the crystal's structure and ground state.", "Dy is calculated as trivalent, with its 4f electrons held in the core, so their moment and levels are left out. Its PAW file is pslibrary's, regenerated with an added f projector that was set by agreement with VASP.", "The gap in r²SCAN+rVV10 is usually too narrow, but the 4f levels that are left out, above all Pr's and Tb's, can really lie inside a wide gap, and make the real one narrower still."], "caution": "Some of these results are doubtful; see the notes after them.", "structure": {"cell": {"a": 4.103, "c": 20.584}, "sites": [["Na", "3a", 0, 0, 0], ["Dy", "3b", 0, 0, 0.5], ["Se", "6c", 0, 0, 0.2442]], "relaxed_in": "r²SCAN+rVV10", "starting_structure": "a calculated one from the Materials Project"}, "values": {"host_band_gap_eV": 2.62, "stable_charges": [2, 1, 0], "further_charges_may_be_stable": true, "transition_levels": [{"charges": "+2/+1", "above_valence_band_eV": 2.46, "below_conduction_band_eV": 0.16, "kind": "shallow donor"}, {"charges": "+1/0", "above_valence_band_eV": 2.58, "below_conduction_band_eV": 0.04, "kind": "shallow donor"}]}, "ground_state": {"method": "r²SCAN+rVV10", "program": "our DFT code", "energy_above_hull_meV_per_atom": 0, "magnetic_order_without_4f_moments": "none"}, "notes_on_the_results": {"notes": ["VASP then ran HSE06 on two of the defect's structures and on the perfect cell, with the atoms held. Those are the states that were stable in r²SCAN or might become so, and the hybrid hasn't tested any other charge. The valence-band top is the perfect cell's highest level, moved by r²SCAN's step from its k-point to the true top, and the gap of 2.6 eV is HSE06's by our DFT code. The 4f electrons of Dy are held in the core, so any band edge, level or trapping that they would bring is left out.", "As the Fermi level rises through the gap, the defect's charge goes from +2 to +1, then 0. (+2/+1) is shallow: no deeper state of its electron was found, and a hydrogen-like model with a calculated band mass of 0.48 free-electron masses binds it by roughly 0.16 eV. (+1/0) is shallow: no deeper state of its electron was found, and a hydrogen-like model with a calculated band mass of 0.48 free-electron masses binds it by roughly 0.04 eV. No negative state was found to be stable in the gap.", "Counting from the valence-band top, the study from r²SCAN+rVV10's energies, in the same gap, has (+2/+1) shallow, about 0.16 eV from the conduction-band bottom by a hydrogen-like model; (+1/0) shallow, about 0.04 eV from the conduction-band bottom by a hydrogen-like model.", "At a charge of +2, it has 6 Se at 2.91 Å, where Na had 6 Se at 3.00 Å.", "In HSE06 some of the charge is in a band at a charge of +1, so that state is left out.", "No run was made at a negative charge, since the search stops where PBEsol shows no level of the defect's own for more electrons, so such a state isn't ruled out.", "These further numbers aren't settled. A state at a charge of +1 isn't counted, since some of the charge is in a band. If it is counted, then by HSE06's own states, at +2 and +1, (+2/+1) lies 0.35 eV below the conduction-band bottom. The energy of so spread an electron depends on the cell. At its one k-point, the perfect crystal's lowest empty level lies 0.27 eV above the conduction-band bottom, and the electron gains up to 0.11 eV by exchange with itself.", "A shallow level's depth isn't the hybrid's own, since the model takes its mass and permittivity from the study in r²SCAN. HSE06 often makes so wide a gap too narrow, by a few tenths of an eV or, in the widest, by over 2 eV, so levels may lie further from one edge or both than is given, and one just inside the true gap may be missed."]}, "run_times": {"this_property": ["Our DFT code, r²SCAN single point, 2 runs (4 atoms): 6 s (108 k-points) and 8 s (400 k-points) on 4 vCPUs (AMD EPYC).", "Our DFT code, r²SCAN single point with band energies, 3 runs (4 atoms): from 6 s (108 k-points, bands at 8 k-points) to 7 s (196 k-points, bands at 4 k-points) on 4 vCPUs (AMD EPYC), summing to 20 s.", "Our DFT code, HSE06 single point (4 atoms, 108 k-points): 13 s on 16 vCPUs (AMD EPYC).", "Our DFT code, r²SCAN DFPT Γ-point phonons, permittivity and Born charges with their ground state (4 atoms, 108 k-points, 864-point k-mesh for the field's response in a reduced basis, 1,176-point k-mesh for the sum of the electric susceptibility): 4.5 min on 4 vCPUs (AMD EPYC).", "pydefect, finite-size charge corrections, 8 runs: 2 to 4 s each on 4 vCPUs, summing to 23 s.", "Its runs, timed or not, include those on the perfect crystal, and the semilocal search for the defect's structures."]}}